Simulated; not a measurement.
{"formula": "ZnBeSe2", "space_group": "Pmn2_1", "property": "relaxed structure and formation energy", "method": {"name": "r²SCAN", "program": "dft", "known_error": "On compounds other than oxides and halides in our tests, it missed measured formation enthalpies by 0.06 eV per atom and volumes by 1.6% on average. Its competing phases and elements may have used any of our builds. Put on one zero, their energies agreed within 0.13 meV per atom in nine of ten, but about one magnetic run in fifty ended in another state."}, "notes": ["A learned potential took the relaxation's first steps, and DFT finished it. No distortion of lower symmetry was looked for, except any that an order of spins or orbitals brings, so the crystal may be unstable against one.", "The hull is built from a list of measured and predicted phases of these elements, in the same method. Most of those were relaxed by a learned potential and then loosely by DFT, which in a few left the potential's cell as it was.", "A label such as Se1 counts that element's sites, in the structure's order.", "The formation energy is relative to hcp Zn, hcp Be and trigonal Se.", "Our list of phases has no other structure of this formula, so none was compared.", "The gap in r²SCAN is typically 20 to 30% too narrow, by our tests."], "structure": {"cell": {"a": 3.807, "b": 6.664, "c": 6.265}, "sites": [["Zn", "2a", 0, 0.0917, 0], ["Be", "2a", 0, 0.4218, 0.4977], ["Se", "2a", 0, 0.105, 0.3867], ["Se", "2a", 0, 0.435, 0.8619]], "relaxed_in": "r²SCAN", "before_relaxation": {"source": "a calculated one from the Alexandria database", "space_group": "Pmn2_1", "cell": {"a": 3.834, "b": 6.724, "c": 6.307}, "sites": [["Zn", "2a", 0, 0.0923, 0], ["Be", "2a", 0, 0.4228, 0.498], ["Se", "2a", 0, 0.1073, 0.3883], ["Se", "2a", 0, 0.4367, 0.8614]]}}, "values": {"formation_energy_eV_per_atom": -0.862, "energy_above_hull_meV_per_atom": 33, "cohesive_energy_eV_per_atom": 3.44, "band_gap_eV": 2.94, "gap_is_direct": true, "least_direct_gap_eV": 2.94, "density_g_per_cm3": 4.85, "volume_Å3_per_atom": 19.87, "magnetic_order": "none", "dimensions_of_bonding": 3, "is_polar": true, "nearest_neighbours_Å": {"Be–Se": 2.22, "Zn–Se": 2.42}, "neighbours": {"Zn": "4 Se (3 at 2.42 and 1 at 2.45 Å) [ZnSe₄ tetrahedron, angles 104 to 114°]", "Be": "4 Se (1 at 2.22, 1 at 2.28 and 2 at 2.29 Å) [BeSe₄ tetrahedron, angles 106 to 112°]", "Se1": "1 Be at 2.22 Å and 3 Zn at 2.42 Å", "Se2": "3 Be (1 at 2.28 and 2 at 2.29 Å) and 1 Zn at 2.45 Å"}, "shortest_distances_of_other_pairs_Å": {"Zn–Be": 3.76, "Zn–Zn": 3.81, "Be–Be": 3.81}, "lowest_mixture_of_other_formulas": [{"formula": "BeSe", "space_group": "F-43m", "share_of_atoms": 0.5, "formation_energy_eV_per_atom": -0.939, "structure_is_from": "the Materials Project"}, {"formula": "ZnSe", "space_group": "F-43m", "share_of_atoms": 0.5, "formation_energy_eV_per_atom": -0.851, "structure_is_from": "the Materials Project"}], "energy_above_that_mixture_meV_per_atom": 33}, "notes_on_the_results": {"notes": ["Through its 4 Se, Zn shares corners with 6 Zn (Zn–Se–Zn 104 to 106°) and 6 Be. Through its 4 Se, Be shares corners with 6 Zn and 6 Be (Be–Se–Be 112 to 113°).", "No moments survive from a start with parallel spins.", "The band gap is direct, at Γ."]}, "run_times": {"relaxation_and_ground_state": ["The learned potential PET-MAD, first guess at the structure, which DFT may not use (8 atoms): 17 s on 4 vCPUs (AMD EPYC).", "r²SCAN single point, 2 runs (8 atoms): 18 s (224 k-points) and 19 s (60 k-points, spin-polarised) on 4 vCPUs (AMD EPYC).", "r²SCAN relaxation (8 atoms, 60 k-points, 3 steps): 10 s on 4 vCPUs (AMD EPYC).", "r²SCAN single point with band energies, 2 runs (8 atoms, 60 k-points): 12 s (bands at 16 k-points) and 16 s (bands at 87 k-points) on 4 vCPUs (AMD EPYC).", "Together these used 6.1 vCPU-minutes."]}}